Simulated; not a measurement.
{"fragment": "SiI2CH2CHCH2", "formula": "SiC3H5I2", "face": "δ-Ni₂Si(100)", "about": "Part of a network of reactions for the thermal atomic layer deposition of Ni2Si on itself. The slab was cut from the crystal at rev-vdW-DF2's lattice (a = 5.016, b = 3.715, c = 7.040 Å), and is 6.9 Å thick, with its lowest 44% of atoms held and Ni outermost. In rev-vdW-DF2 it had the lowest surface energy, by only 1 to 3%, of 57 endings of 9 low-index faces that aren't polar, each in its smallest cell, at chemical potentials midway between those of the film's equilibria with its two neighbouring solids. In rev-vdW-DF2's tests of this slab with Cl, CO and an adatom, a finer k-mesh than the energies' moved an energy of adsorption by up to 0.007 eV (0.5%), a wider cell (where the site was the same) by 0.009 eV (0.7%), and more held layers by 0.07 eV (5.0%), where the percentages are of those energies' mean size. The film is taken to be this form of the crystal, though it may grow in another, or be amorphous.", "method": "Plane-wave PAW DFT. rev-vdW-DF2 made the structures and vibrations, from starts that learned potentials proposed, and r²SCAN+rVV10, optB88-vdW and RPBE are single points on those structures. optB88-vdW is close kin to rev-vdW-DF2, so their agreement shows little, and RPBE has no dispersion, so it binds large fragments too weakly. A star marks what is adsorbed. Each fragment is alone in its cell on a clean face, where a film that grows is crowded and rough. Energies are electronic, with no zero-point energy unless they say so. The slab is Ni48Si24, with its lowest 32 atoms held, in a cell of 1.05 nm² by 22.5 Å, with a dipole correction. Its k-mesh is 2×2 shifted for structures and 3×3 for energies, which are extrapolated from a Gaussian smearing of 0.2 eV. Each energy had a search for lower electronic states. rev-vdW-DF2's also tested for a magnet, and the other methods have spin only where it found one. Free molecules and solids were relaxed in rev-vdW-DF2 too, in cells and meshes of their own, and each method has one cutoff for them and the slab. Atoms count as bonded within 1.22 times the sum of their covalent radii plus 0.1 Å, and hollows of different stacking aren't told apart. Wavenumbers are with the slab held still, so by the reduced mass the stretch of a bond to one of its atoms is too low, by up to about half where that atom is much the lighter.", "search": "The learned potential PET-MAD relaxed 112 starts, which were made by docking it at random sites. It then tried 96 changes to the lowest. Another learned potential relaxed 144 more starts. DFT relaxed 4 of the proposed structures.", "known_errors": ["Against 9 binding energies of H, O and small molecules on Ru, Rh and Ir, derived from measurements, the mean absolute error was 0.33 eV (29% of the mean size) in rev-vdW-DF2, 0.49 (43%) in r²SCAN+rVV10, 0.33 (29%) in optB88-vdW and 0.29 (25%) in RPBE. In rev-vdW-DF2, all of them were too strong. RPBE's error is mostly that of NH₃ and two alkanes, which it binds too weakly or not at all. In rev-vdW-DF2, 7 differences between them of over 0.2 eV (0.61 on average) were 25% off, and 100% had the right sign. So rev-vdW-DF2 missed our pass mark (0.2 eV and 25%, with differences under 50% off and 85% right in sign). Trends between faces are barely tested. No measured case had a halogen, a precursor or a large ligand, or was on Mo or a compound.", "A random 75 early fragments were searched again, about three times as hard and from another seed. In rev-vdW-DF2 that found a state over 0.1 eV lower (3% of a mean formation energy) in 6 of them, by at most 0.8 eV. The larger ones among them had had about 50 to 65 starts on PET-MAD, where later ones have 112."], "first_starts_that_became_something_else_on_PET-MAD": {"SiICH2CHCH2* + I*": 30, "SiCH2CHCH2* + 2 I*": 13, "CH2CHCH2* + SiI2*": 2}, "formation_energy_eV": {"reaction": "3 CH4(g) + SiH4(g) + 2 HI(g) → SiI2CH2CHCH2* + 6.5 H2(g)", "rev-vdW-DF2": -1.96, "r²SCAN+rVV10": -2.02, "optB88-vdW": -1.85, "RPBE": 0.24, "range": "2.26 eV, 149% of their mean size (0.17 eV without RPBE)", "signs": "differ, but only by RPBE's"}, "in_rev-vdW-DF2": {"bonded": "C to 1 Ni (×2); Si to 3 Ni and 2 Si; I to 1 Ni (×2)", "bonds_to_the_slab_Å": {"C1–Ni(s)": [2.04], "C4–Ni(s)": [2.13], "Si9–Ni(s)": [2.26, 2.29, 2.45], "Si9–Si(s)": [2.85, 2.92], "I10–Ni(s)": [2.52], "I11–Ni(s)": [2.53]}, "own_bonds_Å": {"C1–C4": 1.42, "C4–C6": 1.51, "C6–Si9": 1.92, "Si9–I10": 2.85, "Si9–I11": 2.78}, "bader_charge_e": -0.04, "bader_charges_e": {"C1": -0.14, "C4": -0.11, "C6": -0.64, "Si9": 1.23, "I10": -0.29, "I11": -0.3}, "work_function_eV": {"clean": 4.95, "with_it": 4.74}, "d_band_centre_of_the_bonded_atoms_when_clean_eV": -1.55, "largest_move_of_a_slab_atom_Å": 0.63, "wavenumbers_cm-1": "18 35 39 64 105 114 120 158 183 213 242 289 348 386 427 674 693 749 883 899 936 1030 1114 1160 1201 1343 1366 1443 2916 2964 3008 3008 3092", "poses_and_their_eV_above_it_on_the_structures_mesh": [["C to 1 Ni (×2); Si to 3 Ni and 2 Si; I to 1 Ni (×2)", 0.0], ["C to 1 Ni (×2); Si to 3 Ni and 2 Si; I to 1 Ni (×2)", 0.36], ["C to 1 Ni (×2); Si to 2 Ni and 1 Si; I to 1 Ni", 0.38], ["C to 1 Ni (×2); Si to 2 Ni and 1 Si; I to 1 Ni (×2)", 0.5]], "structure_Å": "C1 0.00 0.00 1.94; H2 -1.04 0.17 2.24; H3 0.43 -0.95 2.28; C4 0.86 1.11 1.78; H5 1.93 0.94 1.95; C6 0.39 2.53 2.05; H7 0.50 2.74 3.12; H8 -0.68 2.64 1.80; Si9 1.37 3.88 1.10; I10 3.81 3.54 2.53; I11 0.76 6.12 2.62; Ni(s) 0.32 0.18 -0.06; Ni(s) 1.34 3.92 -1.35; Si(s) 1.88 1.73 -0.71; Si(s) -0.87 4.35 -0.71; Ni(s) 3.33 3.44 0.06; Ni(s) 0.75 5.85 0.11"}, "run_times": ["a search for a fragment's poses with the learned potential PET-MAD (83 atoms): 620 s on 16 vCPUs (AMD EPYC).", "relaxations with a learned potential, and not DFT (83 atoms): 29 s on one shared H100.", "rev-vdW-DF2 relaxation of a slab, 5 runs (72 to 83 atoms): 23 to 135 s each on 16 vCPUs (AMD EPYC, Intel Xeon).", "rev-vdW-DF2 single point on a slab, with a search for lower electronic states, 3 runs (72 to 83 atoms): 21 to 244 s each on 16 vCPUs (AMD EPYC).", "r²SCAN+rVV10 single point on a slab, with a search for lower electronic states, 2 runs (72 to 83 atoms): 89 to 282 s each on 16 vCPUs (AMD EPYC, Intel Xeon).", "optB88-vdW single point on a slab, with a search for lower electronic states, 2 runs (72 to 83 atoms): 32 to 55 s each on 16 vCPUs (AMD EPYC).", "RPBE single point on a slab, with a search for lower electronic states, 2 runs (72 to 83 atoms): 26 to 39 s each on 16 vCPUs (AMD EPYC).", "rev-vdW-DF2 force constants of an adsorbate by finite differences in the DFT code, 2 runs (83 atoms): 303 to 579 s each on 16 vCPUs (AMD EPYC)."]}